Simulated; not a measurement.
{"formula": "Y5IrZn4", "space_group": "P4/mmm", "property": "Bader charges", "method": {"name": "r²SCAN, with Bader's analysis of the density", "program": "our DFT code", "known_error": "In our tests on over 100 crystals, our DFT code's and VASP's mean charges of an element differed by 0.01 e in the median, and by about 0.3 e at most, in perchlorates, where our DFT code's match a calculation with all the electrons."}, "notes": ["Sites are numbered by element in the order of the structure's list, and are given only where an element's atoms differ by 0.05 e or more.", "A Bader charge is not an oxidation state: in a salt it's usually smaller, and in an alloy it also counts how the atoms share the space.", "Our own script averages the atoms' charges, and gives any maximum of the density on a bond between two like atoms of a non-metal or metalloid to those atoms.", "Electrons between the atoms, as in an electride, count as an atom's unless the density has a maximum there.", "The values leave out spin–orbit coupling."], "values": {"mean_charges_e": {"Y": 1.53, "Ir": -2.06, "Zn": -1.4}, "charges_of_unlike_sites_e": {"Y1": 1.48, "Y2": 1.48, "Y3": 1.62, "Zn1": -1.46, "Zn2": -1.34}, "mean_basin_volumes_Å3": {"Y": 16.7, "Ir": 29.5, "Zn": 26.9}}, "structure": {"cell": {"a": 3.527, "c": 17.714}, "sites": [["Y", "1a", 0, 0, 0], ["Y", "2g", 0, 0, 0.2033], ["Y", "2g", 0, 0, 0.4079], ["Ir", "1d", 0.5, 0.5, 0.5], ["Zn", "2h", 0.5, 0.5, 0.1018], ["Zn", "2h", 0.5, 0.5, 0.3023]], "relaxed_in": "r²SCAN", "starting_structure": "a calculated one from the Alexandria database"}, "ground_state": {"method": "r²SCAN", "program": "our DFT code", "energy_above_hull_meV_per_atom": 27, "magnetic_order": "none"}, "run_times": {"this_property": ["Our DFT code, r²SCAN single point with Bader charges (10 atoms, 392 k-points): 51 s on 4 vCPUs (Intel Xeon)."]}}